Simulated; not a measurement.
{"material": "A free film of tetragonal (P4₂/nmc) HfO2 with (112) faces, 8 layers of cations thick, in a 2×1 cell, at its crystal's own lattice, bare", "series": ["A free film of tetragonal (P4₂/nmc) HfO2 with (112) faces, 8 layers of cations thick, at its crystal's own lattice, bare. What changes is the cell, in which a larger one allows more reconstructions.", "A free film of a compound in the phase tetragonal (P4₂/nmc) with (112) faces, 8 layers of cations thick, in a 2×1 cell, at its crystal's own lattice, bare. What changes is the compound."], "method": "Plane-wave PAW DFT in VASP 6.6.1, with static nuclei and a 600 eV cutoff, on a neutral periodic film of Hf32O64 with 14 Å of vacuum and a dipole correction. It was cut from the crystal's r²SCAN+rVV10 structure (indexed on a cell of 3.565, 3.565 and 5.157 Å at 90.0°, 90.0° and 90.0°), with a face of 10.084 × 7.212 Å at 90.0°. Energies are on a 1×1 k-mesh that is shifted off Γ. Levels are on a 1×2 one with Γ, which can miss a band's edge, and so are HSE06's energies, as differences from r²SCAN+rVV10's. One-shot HSE06 is HSE06's energy and levels on r²SCAN+rVV10's orbitals, without self-consistency. There is no vibrational energy, substrate or electrode. The learned potential PET-MAD, with an electrostatic term of ours, relaxed 703 arrangements of a face on 2 cuts of the crystal, with the inside held, and then 65 whole films. It also relaxed 13 starts made from the forms that like films take at another thickness or strain, in a smaller cell or in a like compound. With steps from PET-MAD, r²SCAN+rVV10 relaxed 9 structures, and this is the lowest that keeps the phase. The others ended +0.01, +0.06, -0.14, -0.14, -0.15, +0.29, +2.22 and +2.38 eV from it. One that only DFT keeps may have little or no barrier against leaving its phase. No larger cell was searched, and no other phase unless this film or a like one fell into it. Every atom was free, with no symmetry. The other functionals' values are single points on that structure and on its crystal's. By our own marks, a film keeps its phase if at most a twentieth of its middle layers' bonds break, as few are new, and as vectors they lie within 0.3 Å of the crystal's on average, and keep 40% of the differences between their lengths. A bond that moves by over 1.2 Å counts as broken.", "known_errors": ["r²SCAN+rVV10's bare surface energies, as means over Wulff shapes, against 17 measured on oxides, nearly all by calorimetry on powders: 28% off on average (our mark is 25%), and 7 are too large in size; the changes between them are 79% off (mark 50%), and 37 of 49 go the right way. This missed our marks. The measurements disagree too: monoclinic ZrO2 has 3.45 J/m² by its heat of solution (Radha et al., 2009), and 1.93 by that of adsorbing water (Drazin and Castro, 2015).", "r²SCAN+rVV10's shifts of the outer atoms, against 18 from diffraction on TiO2, Al2O3, MgO and ZnO: 64% off on average (our mark is 40%), and 12 are too large in size; 16 of 18 have the right sign. This missed our marks.", "The crystals' ionisation energies in HSE06, one-shot or self-consistent, against 9 from photoemission on oxides and GaN: 7% off on average (our mark is 10%), and 3 are too large in size; the changes between them are 71% off (mark 50%), and 24 of 27 go the right way. This missed our marks.", "A search with twice the effort, from another seed, found a lower form, by over 0.02 J/m², in 0 of 40 bare films that keep their phase. The largest gain was 0.00 J/m², or 0% of their mean surface energy.", "The records give the forms so found, but a film with no such start may have missed as much.", "In PBEsol, Quantum ESPRESSO's energies for each area differ from VASP's by 1.1% on average, in 82 of our bare films.", "On average over the 348 of our bare HfO2 films that had both, one-shot HSE06 differs from self-consistent HSE06 by 0.3% in the energy for each area, +0.05 eV (+0.6%) in the ionisation energy and +0.13 eV (+2.5%) in the gap.", "Another code, our DFT code, with its own PAW files, puts the polar, antipolar and tetragonal crystals' r²SCAN+rVV10 energies over the monoclinic's within 2.1 meV per cation of VASP's, and within 3.5%."], "doubts": ["Some of these results are doubtful; see the notes after them."], "thickness_at_the_crystal's_density_nm": 1.44, "r²SCAN+rVV10_phase": "Of the 160 bonds that its middle has as cut, it has broken 2, and it has made 0 new. As vectors they lie 0.25 Å from the crystal's, and have 64% of the differences between their lengths. The coordination there is 7.1. So it keeps its phase. It is only metastable, as another film that was found lies 0.15 eV a cell (5 meV per cation) lower in r²SCAN+rVV10, at the same lattice. Of the 192 bonds that that one's middle has as cut, it has broken 24, and it has made 0 new. As vectors they lie 0.57 Å from the crystal's, and have 112% of the differences between their lengths. The coordination there is 6.8. So it has left its phase, as it was cut. Of the compound's crystals that we calculated, each turned and strained to fit, the nearest to its middle is polar orthorhombic (Pca2₁), with the atoms a root-mean-square 0.08 Å off, and the next is rhombohedral (R3), at 0.30 Å.", "energies": {"about": "The film's energy over that of its crystal, for the area of its two faces, so it's their mean.", "surface_energy_J_per_m2": {"r²SCAN+rVV10": 1.801, "r²SCAN": 1.454, "PBEsol": 1.384, "LDA": 1.747, "one-shot HSE06": 1.219, "spread_as_percent_of_the_main_value": 32}, "the_compound's_usual_phase": "monoclinic (P2₁/c)", "the_film's_energy_over_that_phase's_crystal_meV_per_cation": {"r²SCAN+rVV10": 638.8, "r²SCAN": 560.0, "PBEsol": 527.5, "LDA": 610.3, "one-shot HSE06": 501.2}, "its_own_crystal's_part_of_that_meV_per_cation": {"r²SCAN+rVV10": 127.8, "r²SCAN": 147.5, "PBEsol": 134.8, "LDA": 114.6, "one-shot HSE06": 155.5}}, "r²SCAN+rVV10_stress": {"about": "The film's stress beyond its crystal's, as the mean of its two faces. It's positive where a face would shrink, and x is along the cell's first axis.", "surface_stress_N_per_m": {"xx": 1.02, "yy": 3.93, "xy": -0.02}}, "levels_eV": {"the_top's_vacuum_over_the_bottom's": {"r²SCAN+rVV10": 0.0, "r²SCAN": 0.0, "PBEsol": 0.0, "LDA": 0.0}, "about_the_edges": "Against the vacuum beside each face. The film's own edges are its last filled and first empty levels, wherever in the film they lie. The crystal's edges are those of the bulk, placed by the mean potential at the middle layers' cations, so they leave out surface states and confinement.", "the_film's_own_edges": {"r²SCAN+rVV10": {"top": {"ionisation_energy": 7.32, "electron_affinity": 3.01}, "bottom": {"ionisation_energy": 7.32, "electron_affinity": 3.01}, "gap": 4.31}, "one-shot HSE06": {"top": {"ionisation_energy": 8.1, "electron_affinity": 2.52}, "bottom": {"ionisation_energy": 8.1, "electron_affinity": 2.52}, "gap": 5.58}}, "the_crystal's_edges": {"r²SCAN+rVV10": {"top": {"ionisation_energy": 8.05, "electron_affinity": 2.87}, "bottom": {"ionisation_energy": 8.05, "electron_affinity": 2.87}, "gap": 5.17}, "one-shot HSE06": {"top": {"ionisation_energy": 8.76, "electron_affinity": 2.41}, "bottom": {"ionisation_energy": 8.76, "electron_affinity": 2.41}, "gap": 6.35}}, "a_triplet's_energy_over_this_state_in_r²SCAN+rVV10": "about 5.0. "}, "r²SCAN+rVV10_structure": {"about": "Coordinations are Hoppe's effective ones, with their weighted bond lengths. An anion's charge is Bader's, with its hydrogens'. A face's anions are those down to 1.2 Å under its outer layer of cations.", "space_group_within_0.05_A": "Pmc2_1", "its_cut_leaves_two_like_faces": true, "the_crystal": {"coordination": 6.8, "bond_A": 2.143, "bader_charge_e": 2.67, "anions": ["16 O on 4 cations at 2.21 Å, -1.34 e"]}, "layers_of_cations_from_the_top": {"coordination": [4.8, 5.4, 7.2, 6.9, 6.9, 7.2, 5.4, 4.8], "bond_A": [2.033, 2.064, 2.17, 2.155, 2.155, 2.17, 2.064, 2.033], "bader_charge_e": [2.59, 2.61, 2.68, 2.68, 2.68, 2.68, 2.61, 2.59]}, "each_face's_anions_and_any_foreign_ones_inside": {"top": ["6 O on 2 cations at 1.96 Å, -1.26 e", "2 O on 3 cations at 2.16 Å, -1.31 e"], "bottom": ["6 O on 2 cations at 1.96 Å, -1.26 e", "2 O on 3 cations at 2.16 Å, -1.31 e"]}, "cell_A": [[10.084, 0.0, 0.0], [0.0, 7.212, 0.0], [0.0, 0.0, 31.9]], "fractional_positions": {"O": "0.2546 0.5677 0.7798; 0.2184 0.0678 0.7792; 0.3959 0.2830 0.7193; 0.3957 0.8522 0.7192; 0.0884 0.7813 0.7165; 0.0888 0.3541 0.7163; 0.6182 0.5675 0.6778; 0.8705 0.0673 0.6748; 0.5800 0.0674 0.6651; 0.3645 0.5675 0.6621; 0.9078 0.5674 0.6597; 0.1247 0.0674 0.6597; 0.3780 0.2796 0.6159; 0.3781 0.8552 0.6158; 0.1207 0.7766 0.6144; 0.1208 0.3579 0.6142; 0.6283 0.7901 0.6139; 0.6282 0.3448 0.6138; 0.8704 0.2783 0.6083; 0.8704 0.8565 0.6082; 0.3953 0.5672 0.5657; 0.6373 0.0674 0.5637; 0.8878 0.5674 0.5634; 0.1328 0.0672 0.5619; 0.6343 0.5676 0.5517; 0.3892 0.0677 0.5502; 0.1339 0.5679 0.5492; 0.9018 0.0676 0.5425; 0.3840 0.7816 0.5016; 0.3837 0.3534 0.5016; 0.6285 0.2887 0.5013; 0.6287 0.8465 0.5012; 0.1285 0.2887 0.4988; 0.1287 0.8465 0.4987; 0.8839 0.7817 0.4984; 0.8838 0.3534 0.4984; 0.4017 0.0675 0.4575; 0.6338 0.5676 0.4508; 0.8891 0.0675 0.4498; 0.1342 0.5675 0.4482; 0.6327 0.0678 0.4381; 0.3877 0.5678 0.4366; 0.1372 0.0679 0.4363; 0.8952 0.5678 0.4343; 0.3704 0.2785 0.3918; 0.3702 0.8568 0.3917; 0.1281 0.7905 0.3862; 0.1283 0.3451 0.3861; 0.6206 0.7769 0.3857; 0.6208 0.3583 0.3857; 0.8781 0.2800 0.3841; 0.8779 0.8555 0.3841; 0.6246 0.0676 0.3403; 0.4077 0.5677 0.3403; 0.8644 0.5677 0.3379; 0.0799 0.0677 0.3349; 0.3704 0.0677 0.3252; 0.1181 0.5680 0.3222; 0.5887 0.3542 0.2837; 0.5885 0.7814 0.2836; 0.8957 0.8524 0.2808; 0.8959 0.2832 0.2807; 0.7183 0.0679 0.2208; 0.7545 0.5678 0.2202", "Hf": "0.2391 0.8175 0.7538; 0.2391 0.3180 0.7538; 0.4968 0.3434 0.6690; 0.4968 0.7916 0.6690; 0.9949 0.8399 0.6650; 0.9949 0.2947 0.6649; 0.7312 0.0674 0.6218; 0.7611 0.5674 0.6149; 0.2484 0.0674 0.6113; 0.2575 0.5673 0.6099; 0.5122 0.8213 0.5570; 0.5122 0.3138 0.5569; 0.9999 0.8171 0.5553; 0.9998 0.3179 0.5552; 0.7539 0.5677 0.5013; 0.2574 0.0677 0.5003; 0.7574 0.0676 0.4997; 0.2539 0.5677 0.4986; 0.4998 0.3180 0.4448; 0.4999 0.8172 0.4448; 0.0122 0.3139 0.4431; 0.0121 0.8215 0.4430; 0.7574 0.5677 0.3901; 0.7483 0.0679 0.3887; 0.2610 0.5678 0.3851; 0.2311 0.0678 0.3782; 0.4948 0.2950 0.3351; 0.4948 0.8403 0.3351; 0.9966 0.7920 0.3310; 0.9968 0.3438 0.3310; 0.7391 0.3181 0.2462; 0.7390 0.8176 0.2462"}}, "notes_on_the_results": {"doubts": ["It may be partway to the cubic P-43m (the rhombohedral R3m phase before any strain) phase, whose crystal, turned and evenly strained, fits its middle better than its own does: the atoms are a root-mean-square 0.19 Å off, against 0.22.", "It was cut through a plane of cations, which left at least one face grooved or stepped, with its outer plane only partly filled. Its layers here are equal groups of cations in order of their heights as cut, and one may span two planes. Its faces have since rearranged, and a cation has moved by 1.9 Å.", "No barrier towards the lower film was calculated, so this one may only rest on a shoulder on the way there."]}, "run_times": ["a crystal's r²SCAN+rVV10 relaxation in VASP, with steps from PET-MAD, 6 runs (12 atoms): 264 to 519 s each on 8 vCPUs (AMD EPYC).", "a search of the faces with the learned potential PET-MAD, 5 runs (48 to 96 atoms): 199 to 694 s each on 16 vCPUs (AMD EPYC, Intel Xeon).", "a film's r²SCAN+rVV10 relaxation in VASP, with steps from PET-MAD, 24 runs (48 to 96 atoms): 359 to 2,433 s each on 16 vCPUs (AMD EPYC, Intel Xeon).", "relaxations with the learned potential PET-MAD, 6 runs (48 to 96 atoms): 55 to 169 s each on 8 vCPUs (AMD EPYC, Intel Xeon).", "a film's single points in VASP, in r²SCAN+rVV10, r²SCAN, PBEsol and the LDA, with Bader's charges by critic2 (96 atoms): 2,597 s on 16 vCPUs (AMD EPYC).", "a film's r²SCAN+rVV10 single point in VASP, as a triplet (96 atoms): 4,645 s on 16 vCPUs (Intel Xeon).", "a film's one-shot HSE06 single point in VASP, after one in r²SCAN+rVV10 (96 atoms): 1,441 s on 32 vCPUs (Intel Xeon).", "a crystal's single points in VASP, in r²SCAN+rVV10, r²SCAN, PBEsol and the LDA, with Bader's charges by critic2, 2 runs (12 to 24 atoms): 248 to 288 s each on 8 vCPUs (AMD EPYC).", "a crystal's one-shot HSE06 single point in VASP, after one in r²SCAN+rVV10 (24 atoms): 224 s on 16 vCPUs (AMD EPYC).", "a crystal's one-shot HSE06 single point in VASP, after one in r²SCAN+rVV10, 2 runs (12 atoms): 135 to 157 s each on 8 vCPUs (AMD EPYC).", "a crystal's r²SCAN+rVV10 relaxation in VASP, with steps from PET-MAD, 3 runs (12 to 24 atoms): 415 to 482 s each on 16 vCPUs (AMD EPYC).", "a crystal's single points in VASP, in r²SCAN+rVV10, r²SCAN, PBEsol and the LDA, with Bader's charges by critic2 (12 atoms): 176 s on 16 vCPUs (AMD EPYC)."]}